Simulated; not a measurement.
{"property": "hyperfine couplings of a paramagnetic defect, as ESR and ENDOR would see them", "host": "zircon, ZrSiO₄", "formula": "ZrSiO4", "defect": "a vacancy of Si", "symbol": "v_Si", "charge": 0, "spin_S": "1", "method": "Every coupling is calculated by DFT, and not measured, in the plane-wave PAW program VASP 6.6.1 (a patched build), with the tensors as in Szász, Hornos, Marsman and Gali (Phys. Rev. B 88, 075202). Each is under its method's name: the screened hybrid HSE06; DD-PBE0, an unscreened hybrid with a share of 1/ε∞ = 0.257 of exact exchange (with ε∞ from r²SCAN in our DFT code); the meta-GGA r²SCAN; or the GGA PBEsol. With less exact exchange a trapped carrier tends to spread further. The cell has 180 sites, on r²SCAN's lattice from our DFT code, with the Γ point alone, a cutoff of 400 eV and the PAW files O, Si_GW and Zr_sv_GW. The starting structure and the spin came from an earlier search over sites, shapes and spins, in r²SCAN and HSE06 in our DFT code. HSE06 relaxed it at that spin, aiming at forces under 0.05 eV/Å. Each method was then made self-consistent at that one structure and spin, from HSE06's orbitals. The contact term includes VASP's perturbative term for the core's polarisation at O, which VASP finds with a GGA's potential in every method. It leaves out the frozen core's polarisation at Si and Zr. The calculation is scalar-relativistic, with no spin–orbit coupling, and so has no g shift and no orbital term. It has no vibrations either. Nuclear spins, moments and abundances are from EasySpin's table, after Stone (IAEA INDC(NDS)-0658 and 0650).", "lab_check": "For nuclei other than transition-metal guests' own, the method passed its check against 73 measured couplings of 45 centres: HSE06's median error in a coupling's size was 7%, with 65 within 30%. DD-PBE0's was 7%, r²SCAN's 10% and PBEsol's 19%. HSE06's median error in 16 measured quadrupole couplings' sizes was 8%, and 58 of 71 centres had the point group of their source's model. Signs weren't checked, and many of the measured values were read from abstracts or from others' tables. Another 8 measured centres have no finished calculation.", "known_error": "In tests in HSE06 on a few centres, the largest coupling of the atom with the most spin changed by up to 7% in a cell twice as large (5 centres, in SiC, AlN, Si₃N₄ and HfO₂), by up to 3% with a higher cutoff and finer grids (9 centres), and by under 1% when relaxed further (10). In the first two of those tests, weaker couplings changed by up to 11% and 6%. All of those were at the Γ point. For five more centres in smaller cells of InGaZnO₄, In₂O₃ and ZnO, three of them at a mean-value point, the higher cutoff and finer grids changed none by over 4%. In narrower gaps the spin reaches further, and the errors are larger: for Se⁺ in Si, in PBEsol, 512 sites on a mesh changed the nearest Si's coupling by about 20%, and a weaker one by over a factor of two. Each PAW file was tested on a few small radicals or free ions, against all-electron X2C in PySCF in the same functional, with the coupling's operator by our own code. Each isotope below has VASP's error in a for the worst test with s-like spin, and for the worst with pure p or d spin, whose a comes from polarisation alone, where there was such a test. Those errors are percentages of the all-electron HSE06 value, and a positive one lies on the side away from zero. With p or d spin, much of r²SCAN's and PBEsol's difference from HSE06 in a is this error in the core's treatment, so b and the atoms' spins compare the functionals more fairly. The field gradients weren't tested in that way. Quadrupole couplings of B, Zn, Ga, Ge and In may be somewhat off. Searching 61 defects again, with three times the random moves, found a lower state at 7 of their 183 stable charges (4%).", "definitions": "Couplings are for H = S·A·I, with the state's whole spin S, and include the sign of the isotope's magnetic moment. The isotropic part a is the contact term. The axial part b is half of the dipolar principal value of largest size, so an axial tensor has a + 2b along its axis and a − b across it. At g = 2, 28.0 MHz splits a line by 1 mT. Vzz is the electric field gradient's principal value of largest size, and η is |Vxx − Vyy|/|Vzz|. In the methods other than HSE06, b and Vzz are from the principal values whose axes lie nearest to HSE06's. An atom's spin is the net spin, in electrons, of all the space that is nearer to it than to any other atom, so a vacancy's is shared among its neighbours. The parts by angular momentum are those within its PAW sphere, which misses much of a diffuse orbital and can take in some of a neighbour's. Places are in Å from the defect's middle. They and the axes are in the Cartesian frame of the primitive cell below. A small v is a vacancy.", "notes": ["The search met a lower state, at this charge or another, in which the host had rearranged further or another defect had formed. That state wasn't taken as a start.", "The search left doubts about this state, such as whether the rearranged host holds its carrier as much as the defect does, or whether it's the lowest.", "A small a of Zr is rough, and wasn't used in finding the point group. The couplings were calculated with VASP's fine grid doubled. "], "structure_in_HSE06": {"in_words": "One O lies between the sites, with 1 O at 1.20 Å. A 4-fold site of Si is empty, 1.03 Å from the O. A 3-fold site of O is empty, 1.19 Å from the O. The two empty sites are 1.62 Å apart. A host's atom between the sites, with an empty site beside it, has sometimes just swung aside, with its bonds whole.", "atoms_as_element_x_y_z_spin": ["O 0.12 -0.43 -0.24 1.06", "O -0.52 -0.95 -1.13 0.82", "O -1.91 0.24 0.93 0.04", "O -0.68 1.48 -1.75 0.01", "O 1.40 0.21 2.80 0.00", "Zr 2.82 0.22 1.07 0.00", "Zr -0.88 0.22 2.61 0.00", "O 2.64 -1.00 -0.80 0.02", "O 2.58 1.40 -0.79 0.00", "O 0.55 -3.15 -0.01 0.00", "O -0.61 -1.88 2.14 0.01", "O -0.62 2.29 2.17 0.00"]}, "spin_on_all_atoms_by_element": {"HSE06": {"O": 1.99, "Si": 0.0, "Zr": 0.01}, "DD-PBE0": {"O": 1.99, "Si": 0.0, "Zr": 0.01}, "r²SCAN": {"O": 1.99, "Si": 0.0, "Zr": 0.01}, "PBEsol": {"O": 1.98, "Si": 0.0, "Zr": 0.02}}, "isotopes": {"¹⁷O": {"I": "5/2", "γ/2π_MHz/T": -5.774, "Q_barn": -0.0256, "natural_abundance_percent": 0.038, "tests_on_radicals": {"with s-like spin": {"all_electron_a_in_HSE06_MHz": -275, "VASP's_error_percent": {"HSE06": 3, "r²SCAN": 15, "PBEsol": 6}}, "with pure p spin": {"all_electron_a_in_HSE06_MHz": -58.8, "VASP's_error_percent": {"HSE06": 5, "r²SCAN": 69, "PBEsol": 19}}, "VASP's_error_in_b_in_HSE06_percent": 2}}, "⁹¹Zr": {"I": "5/2", "γ/2π_MHz/T": -3.975, "Q_barn": -0.176, "natural_abundance_percent": 11.22, "tests_on_radicals": {"with pure d spin": {"all_electron_a_in_HSE06_MHz": 241, "VASP's_error_percent": {"HSE06": 16, "r²SCAN": 58}}, "with s-like spin": {"all_electron_a_in_HSE06_MHz": -255, "VASP's_error_percent": {"HSE06": -12, "r²SCAN": -9, "PBEsol": -10}}, "VASP's_error_in_b_in_HSE06_percent": 0}}, "²⁹Si": {"I": "1/2", "γ/2π_MHz/T": -8.465, "natural_abundance_percent": 4.6832, "tests_on_radicals": {"with s-like spin": {"all_electron_a_in_HSE06_MHz": -416, "VASP's_error_percent": {"HSE06": 1, "r²SCAN": -5, "PBEsol": 2}}, "with pure p spin": {"all_electron_a_in_HSE06_MHz": -145, "VASP's_error_percent": {"HSE06": 3, "r²SCAN": -15, "PBEsol": 8}}, "VASP's_error_in_b_in_HSE06_percent": -1}}}, "about_the_shells": "No symmetry was imposed on the runs. The approximate point group has those of the crystal's operations that keep the nearby atoms within 0.07 Å (0.2 Å in a flexible network, if its bonds match), and the main spins and their couplings within 15%, in HSE06 or on a mesh if one was run. Spins and tensors are averaged over it, since the supercell and its k-point often have less symmetry than the defect. Where they split like nuclei by more than that, the group found is too low. A shell is the nuclei of one element that lie about as far from the defect's middle and whose principal values match within about 5% of the largest, by symmetry or by chance. Its values are their mean, and its place, neighbours and axis are those of one of them. Only the defect's own atoms, those with the most spin and the most strongly coupled are given, and none that lies nearly as close to the defect's image in the next cell. The values are for one frozen structure, whose spin can be gathered on fewer atoms than ESR finds. A real centre that hops or tunnels between like distortions shows their average, and one on another of the host's sites may differ.", "approximate_point_group": "C1", "shells": [{"nucleus": "¹⁷O", "count": 1, "role": "the defect's own and the one with the most spin in HSE06", "place_Å": "0.12 -0.43 -0.24", "neighbours": "1 O at 1.20 Å", "spin_on_each_atom": {"HSE06": 1.056, "DD-PBE0": 1.058, "r²SCAN": 1.021, "PBEsol": 0.977}, "spin_in_its_sphere_in_HSE06": {"s": 0.016, "p": 0.89}, "isotropic_a_MHz": {"HSE06": -44.3, "DD-PBE0": -44.5, "r²SCAN": -62.7, "PBEsol": -18.1}, "core's_part_of_a_in_HSE06_MHz": 81.7, "axial_b_MHz": {"HSE06": 50.2, "DD-PBE0": 50.3, "r²SCAN": 48.6, "PBEsol": 44.7}, "principal_values_in_HSE06_MHz": [-98.4, -90.6, 56.1], "axis_of_b_in_HSE06": "0.53 0.43 0.73", "quadrupole_coupling_eQVzz/h_MHz": {"HSE06": -8.44, "DD-PBE0": -8.41, "r²SCAN": -8.97, "PBEsol": -8.97}, "η_in_HSE06": 0.04}, {"nucleus": "¹⁷O", "count": 1, "place_Å": "-0.52 -0.95 -1.13", "from_the_nearest_atom_with_the_most_spin_Å": 1.2, "neighbours": "1 O at 1.20 Å and 2 Zr at 2.46 to 2.68 Å", "spin_on_each_atom": {"HSE06": 0.818, "DD-PBE0": 0.819, "r²SCAN": 0.795, "PBEsol": 0.774}, "spin_in_its_sphere_in_HSE06": {"s": 0.012, "p": 0.659}, "isotropic_a_MHz": {"HSE06": -34.1, "DD-PBE0": -34.3, "r²SCAN": -46.6, "PBEsol": -12.7}, "core's_part_of_a_in_HSE06_MHz": 61.1, "axial_b_MHz": {"HSE06": 38.0, "DD-PBE0": 38.1, "r²SCAN": 36.8, "PBEsol": 34.2}, "principal_values_in_HSE06_MHz": [-76.8, -67.4, 42.0], "axis_of_b_in_HSE06": "0.51 0.44 0.74", "quadrupole_coupling_eQVzz/h_MHz": {"HSE06": -10.1, "DD-PBE0": -10.1, "r²SCAN": -10.4, "PBEsol": -9.94}, "η_in_HSE06": 0.23}, {"nucleus": "¹⁷O", "count": 1, "place_Å": "-1.91 0.24 0.93", "from_the_nearest_atom_with_the_most_spin_Å": 2.44, "neighbours": "2 Zr at 1.97 Å", "spin_on_each_atom": {"HSE06": 0.038, "DD-PBE0": 0.037, "r²SCAN": 0.055, "PBEsol": 0.065}, "spin_in_its_sphere_in_HSE06": {"s": 0.002, "p": 0.033}, "isotropic_a_MHz": {"HSE06": -4.96, "DD-PBE0": -4.88, "r²SCAN": -7.22, "PBEsol": -5.98}, "core's_part_of_a_in_HSE06_MHz": 2.65, "axial_b_MHz": {"HSE06": -3.28, "DD-PBE0": -3.23, "r²SCAN": -4.36, "PBEsol": -4.67}, "principal_values_in_HSE06_MHz": [-11.5, -1.9, -1.45], "axis_of_b_in_HSE06": "0.89 -0.12 -0.45", "quadrupole_coupling_eQVzz/h_MHz": {"HSE06": -0.85, "DD-PBE0": -0.84, "r²SCAN": -0.81, "PBEsol": -0.73}, "η_in_HSE06": 0.39}, {"nucleus": "¹⁷O", "count": 1, "place_Å": "2.64 -1.00 -0.80", "from_the_nearest_atom_with_the_most_spin_Å": 2.65, "neighbours": "1 Si at 1.64 Å and 2 Zr at 2.17 to 2.24 Å", "spin_on_each_atom": {"HSE06": 0.018, "DD-PBE0": 0.018, "r²SCAN": 0.024, "PBEsol": 0.029}, "spin_in_its_sphere_in_HSE06": {"s": 0.001, "p": 0.016}, "isotropic_a_MHz": {"HSE06": -2.62, "DD-PBE0": -2.6, "r²SCAN": -3.52, "PBEsol": -2.76}, "core's_part_of_a_in_HSE06_MHz": 1.34, "axial_b_MHz": {"HSE06": -1.95, "DD-PBE0": -1.92, "r²SCAN": -2.42, "PBEsol": -2.61}, "principal_values_in_HSE06_MHz": [-6.51, -0.69, -0.66], "axis_of_b_in_HSE06": "0.96 -0.18 -0.22", "quadrupole_coupling_eQVzz/h_MHz": {"HSE06": -2.46, "DD-PBE0": -2.46, "r²SCAN": -2.25, "PBEsol": -2.16}, "η_in_HSE06": 0.73}, {"nucleus": "⁹¹Zr", "count": 1, "place_Å": "-0.67 -3.28 -1.92", "from_the_nearest_atom_with_the_most_spin_Å": 3.39, "neighbours": "8 O at 2.03 to 2.46 Å", "spin_on_each_atom": {"HSE06": 0.007, "DD-PBE0": 0.007, "r²SCAN": 0.007, "PBEsol": 0.011}, "spin_in_its_sphere_in_HSE06": {"s": 0.001, "p": 0.001, "d": 0.002}, "isotropic_a_MHz": {"HSE06": -2.92, "DD-PBE0": -2.69, "r²SCAN": -2.62, "PBEsol": -3.11}, "axial_b_MHz": {"HSE06": -1.43, "DD-PBE0": -1.43, "r²SCAN": -1.49, "PBEsol": -1.69}, "principal_values_in_HSE06_MHz": [-5.78, -1.57, -1.41], "axis_of_b_in_HSE06": "0.09 0.97 0.21", "quadrupole_coupling_eQVzz/h_MHz": {"HSE06": -46.0, "DD-PBE0": -46.1, "r²SCAN": -44.4, "PBEsol": -42.9}, "η_in_HSE06": 0.25}, {"nucleus": "⁹¹Zr", "count": 1, "place_Å": "-3.87 0.23 1.11", "from_the_nearest_atom_with_the_most_spin_Å": 4.27, "neighbours": "8 O at 1.97 to 2.37 Å", "spin_on_each_atom": {"HSE06": 0.002, "DD-PBE0": 0.002, "r²SCAN": 0.004, "PBEsol": 0.005}, "spin_in_its_sphere_in_HSE06": {"s": 0.001, "p": 0.001, "d": 0.002}, "isotropic_a_MHz": {"HSE06": -3.53, "DD-PBE0": -3.46, "r²SCAN": -4.42, "PBEsol": -5.55}, "axial_b_MHz": {"HSE06": -0.56, "DD-PBE0": -0.55, "r²SCAN": -0.76, "PBEsol": -0.91}, "principal_values_in_HSE06_MHz": [-4.66, -3.0, -2.93], "axis_of_b_in_HSE06": "1.00 0.01 -0.08", "quadrupole_coupling_eQVzz/h_MHz": {"HSE06": -44.6, "DD-PBE0": -44.7, "r²SCAN": -43.9, "PBEsol": -44.1}, "η_in_HSE06": 0.42}, {"nucleus": "¹⁷O", "count": 1, "place_Å": "-1.86 -3.09 -0.03", "from_the_nearest_atom_with_the_most_spin_Å": 3.32, "neighbours": "1 Si at 1.63 Å and 2 Zr at 2.16 to 2.24 Å", "spin_on_each_atom": {"HSE06": 0.012, "DD-PBE0": 0.012, "r²SCAN": 0.017, "PBEsol": 0.021}, "spin_in_its_sphere_in_HSE06": {"p": 0.011}, "isotropic_a_MHz": {"HSE06": -1.52, "DD-PBE0": -1.51, "r²SCAN": -2.13, "PBEsol": -1.46}, "core's_part_of_a_in_HSE06_MHz": 0.89, "axial_b_MHz": {"HSE06": -1.34, "DD-PBE0": -1.32, "r²SCAN": -1.71, "PBEsol": -1.9}, "principal_values_in_HSE06_MHz": [-4.2, -0.18, -0.17], "axis_of_b_in_HSE06": "0.34 0.87 -0.37", "quadrupole_coupling_eQVzz/h_MHz": {"HSE06": -2.58, "DD-PBE0": -2.59, "r²SCAN": -2.37, "PBEsol": -2.29}, "η_in_HSE06": 0.8}, {"nucleus": "²⁹Si", "count": 1, "place_Å": "2.62 0.21 -1.91", "from_the_nearest_atom_with_the_most_spin_Å": 3.07, "neighbours": "4 O at 1.62 to 1.64 Å", "spin_on_each_atom": {"HSE06": 0.0, "DD-PBE0": 0.0, "r²SCAN": 0.0, "PBEsol": 0.0}, "isotropic_a_MHz": {"HSE06": 0.47, "DD-PBE0": 0.46, "r²SCAN": 0.66, "PBEsol": 0.71}, "axial_b_MHz": {"HSE06": -0.41, "DD-PBE0": -0.41, "r²SCAN": -0.4, "PBEsol": -0.38}, "principal_values_in_HSE06_MHz": [0.9, 0.85, -0.35], "axis_of_b_in_HSE06": "0.86 0.24 -0.44"}], "zero_field_splitting": {"about": "It's for H = D(Sz² − S(S+1)/3) + E(Sx² − Sy²), and has only the electrons' magnetic dipole interaction, in one spin-polarised determinant. That leaves out spin–orbit coupling, which matters beside heavier atoms, or where two spins share one atom or a diatomic. It isn't corrected for spin contamination, which can change it by tens of per cent. A D or an E under about 150 MHz can be wholly the supercell's, and where E is near D/3, D's sign means little. Unless symmetry makes it zero, a small E beside a large D is rough, and is given only as a bound. It missed its check against 8 measured centres in diamond, SiC and h-BN: HSE06's median error in D's size was 42%, with 6 too large, and PBEsol's was 23%.", "D_MHz": {"HSE06": 55735, "DD-PBE0": 56008, "r²SCAN": 53097, "PBEsol": 44361}, "size_of_E_MHz": {"HSE06": "under 670", "DD-PBE0": "under 680", "r²SCAN": "under 630", "PBEsol": "under 520"}, "axis_in_HSE06": "0.52 0.44 0.74"}, "agreement_between_methods": {"about": "Each is against HSE06. The overlap is 1 − Σ|s − s′|/Σ(|s| + |s′|) over all atoms, and is 1 where their spins are the same. The counts and the mean are over the shells above that have a principal value of 5 MHz or more in HSE06, and the mean is of the changes' sizes, in the principal value whose axis lies nearest to that of HSE06's largest. DD-PBE0 has nearly HSE06's share of exact exchange in this host, so their agreement is little test.", "DD-PBE0": {"overlap_of_the_atoms'_spins": 1.0, "shells_with_the_same_sign_of_a": "5 of 5", "same_strongest_shell": true, "mean_change_in_the_largest_principal_value_percent": 2}, "r²SCAN": {"overlap_of_the_atoms'_spins": 0.97, "shells_with_the_same_sign_of_a": "5 of 5", "same_strongest_shell": true, "mean_change_in_the_largest_principal_value_percent": 20}, "PBEsol": {"overlap_of_the_atoms'_spins": 0.94, "shells_with_the_same_sign_of_a": "5 of 5", "same_strongest_shell": true, "mean_change_in_the_largest_principal_value_percent": 27}}, "host_crystal": {"space_group": "I4_1/amd", "primitive_cell_Å": ["3.3114 3.3114 2.9940", "-3.3114 -3.3114 2.9940", "3.3114 -3.3114 -2.9940"], "supercell_matrix": [[-3, -2, -2], [2, 0, -1], [0, -1, 2]], "nearest_image_Å": 13.8}, "run_times": ["a rough start in PBEsol or PBEsol+U, an HSE06 relaxation, and the couplings in HSE06 and then in the three other methods, in VASP (179 atoms): 29,531 s on 16 vCPUs (AMD EPYC)."]}